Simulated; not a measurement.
{"formula": "RbPt2S3", "space_group": "R-3m", "property": "relaxed structure and formation energy", "method": {"name": "r²SCAN", "program": "our DFT code", "known_error": "On compounds other than oxides and halides in our tests, it missed measured formation enthalpies by 0.06 eV per atom and volumes by 1.6% on average. Its competing phases and elements may have used one too. Put on one zero, their energies agreed within 0.13 meV per atom in nine of ten, but about one magnetic run in fifty ended in another state."}, "notes": ["A learned potential took the relaxation's first steps, and DFT finished it. No distortion of lower symmetry was looked for, except any that an order of spins or orbitals brings, so the crystal may be unstable against one.", "The values with spin–orbit coupling rest on a further run, with no atom moved. All the others leave it out. In our tests on six compounds, our DFT code and VASP differed by 0.01 eV per atom on average in the coupling's effect on the formation energy.", "The hull is built from a list of measured and predicted phases of these elements, in the same method. Most of those were relaxed by a learned potential and then loosely by DFT, which in a few left the potential's cell as it was.", "In our tests the cohesive energies of 22 transition metals missed by 0.4 eV per atom on average, and a compound carries its elements' errors in proportion.", "A label such as Pt1 counts that element's sites, in the structure's order.", "The formation energy is relative to bcc Rb, fcc Pt and orthorhombic S₈.", "Our list of phases has no other structure of this formula, so none was compared.", "The gap in r²SCAN is typically 20 to 30% too narrow, by our tests.", "With spin–orbit coupling a gap in r²SCAN is usually too narrow, so it needn't be nearer the real one than the gap without."], "structure": {"cell": {"a": 7.096, "c": 20.192}, "sites": [["Rb", "6c", 0, 0, 0.194], ["Pt", "3a", 0, 0, 0], ["Pt", "9e", 0.5, 0, 0], ["S", "18h", 0.1628, 0.8372, 0.6086]], "relaxed_in": "r²SCAN", "before_relaxation": {"source": "a calculated one from the Materials Cloud three-dimensional crystals database, as copied in the data set Massive Atomic Diversity", "space_group": "R-3m", "cell": {"a": 7.083, "c": 19.859}, "sites": [["Rb", "6c", 0, 0, 0.1933], ["Pt", "3a", 0, 0, 0], ["Pt", "9e", 0.5, 0, 0], ["S", "18h", 0.1627, 0.8373, 0.6088]]}}, "values": {"formation_energy_eV_per_atom": -0.82, "energy_above_hull_meV_per_atom": 0, "cohesive_energy_eV_per_atom": 4.32, "band_gap_eV": 1.45, "gap_is_direct": false, "least_direct_gap_eV": 1.46, "density_g_per_cm3": 6.47, "volume_Å3_per_atom": 24.46, "magnetic_order": "none", "formation_energy_with_spin_orbit_eV_per_atom": -0.805, "band_gap_with_spin_orbit_eV": 1.35, "least_direct_gap_with_spin_orbit_eV": 1.35, "dimensions_of_bonding": 3, "is_polar": false, "nearest_neighbours_Å": {"Pt–S": 2.34, "Rb–S": 3.45}, "neighbours": {"Rb": "9 S (3 at 3.45 and 6 at 3.91 Å) and 4 Pt (3 at 3.48 and 1 at 3.92 Å) [3 more S at 4.46 Å]", "Pt1": "6 S at 2.40 Å [PtS₆ octahedron, angles 82 to 98°]", "Pt2": "4 S at 2.34 Å [PtS₄ square, angles 84 to 96°]", "S": "3 Pt (2 at 2.34 and 1 at 2.40 Å) and 3 Rb (1 at 3.45 and 2 at 3.91 Å)"}, "shortest_distances_of_other_pairs_Å": {"Pt–Pt": 3.55}, "lowest_mixture_of_other_formulas": [{"formula": "Rb2Pt3S4", "space_group": "Fmmm", "share_of_atoms": 0.75, "formation_energy_eV_per_atom": -0.856, "structure_is_from": "the Materials Project"}, {"formula": "PtS2", "space_group": "P-3m1", "share_of_atoms": 0.25, "formation_energy_eV_per_atom": -0.45, "structure_is_from": "the Materials Project"}], "energy_above_that_mixture_meV_per_atom": -66}, "notes_on_the_results": {"notes": ["Through its 6 S, Pt1 shares edges with 6 Pt. Through its 4 S, Pt2 shares edges with 2 Pt, and corners with 4 Pt (Pt–S–Pt 99°). That count leaves out Rb.", "The relaxed crystal is itself among the listed phases, one built by analogy with a form of KPt₂S₃.", "No moments survive from a start with parallel spins.", "The band gap is indirect, from a point near k = (0.23, 0.23, 1.5) to the zone-boundary point k = (0, 0.5, 1). The least direct gap lies at the zone-boundary point k = (0, 0.5, 1). Here k is in the reciprocal axes of the conventional cell."]}, "run_times": {"relaxation_and_ground_state": ["Our DFT code, r²SCAN single point, 3 runs (12 atoms): from 9 s (25 k-points) to 14 s (162 k-points) on 4 vCPUs (AMD EPYC), summing to 34 s.", "Our DFT code, r²SCAN relaxation (12 atoms, 50 k-points, 4 steps): 17 s on 4 vCPUs (Intel Xeon).", "Our DFT code, r²SCAN single point with band energies, 4 runs (12 atoms, 50 k-points): from 9 s (bands at 17 k-points) to 19 s (bands at 30 k-points) on 4 vCPUs (AMD EPYC), summing to 51 s.", "Our DFT code, r²SCAN+SOC single point with band energies, 2 runs (12 atoms, 25 k-points): 7 s (bands at 10 k-points) and 11 s (with a search for the band edges over many further k-points) on 16 vCPUs (AMD EPYC).", "Together these used 12 vCPU-minutes."]}}